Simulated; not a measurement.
{"formula": "LiSr2(CN2)Br3", "space_group": "Fd-3m", "property": "electric field gradients and quadrupole couplings", "method": {"name": "r²SCAN", "program": "dft", "known_error": "In our tests on 74 crystals, 83 quadrupole couplings of various elements lay typically 10% from the measured ones, and within 25% four times in five, though small ones can be far off."}, "notes": ["The gradients are for atoms at rest. Vzz is the tensor's principal value of largest size. A coupling is the size of eQVzz/h, for the isotope's tabulated quadrupole moment Q (Stone, IAEA, INDC(NDS)-0833, 2021).", "The remaining notes are on the crystal's structure and ground state.", "The gap in r²SCAN is typically 20 to 30% too narrow, by our tests."], "values": {"sites": {"Li": {"Vzz_1e21_V_per_m2": 0.0}, "Sr": {"Vzz_1e21_V_per_m2": -5.55, "asymmetry": 0.0, "isotope": "87Sr", "quadrupole_coupling_size_MHz": 40.9, "highest_NQR_line_MHz": 6.82}, "C": {"Vzz_1e21_V_per_m2": -4.28, "asymmetry": 0.0}, "N": {"Vzz_1e21_V_per_m2": 1.14, "asymmetry": 0.0, "isotope": "14N", "quadrupole_coupling_size_MHz": 0.562, "highest_NQR_line_MHz": 0.422}, "Br": {"Vzz_1e21_V_per_m2": -3.84, "asymmetry": 0.19, "Vzz_axis": "along ⟨100⟩", "isotope": "79Br", "quadrupole_coupling_size_MHz": 28.7, "highest_NQR_line_MHz": 14.4}}}, "structure": {"origin_choice": 2, "cell": {"a": 14.632}, "sites": [["Li", "16c", 0, 0, 0], ["Sr", "32e", 0.2783, 0.2783, 0.2783], ["C", "16d", 0.5, 0.5, 0.5], ["N", "32e", 0.4517, 0.4517, 0.4517], ["Br", "48f", 0.3211, 0.125, 0.125]], "relaxed_in": "r²SCAN", "starting_structure": "a calculated one from the Materials Project"}, "ground_state": {"method": "r²SCAN", "program": "dft", "energy_above_hull_meV_per_atom": 0, "magnetic_order": "none"}, "notes_on_the_results": {"notes": ["By Löwdin's projections, Br's p orbital along the axis of Vzz holds 1.86 electrons, and the two across it 1.84 each on average. These counts move charge from anions to cations, so they compare only between sites with like neighbours, and to about 0.03 electron. In our tests an imbalance of under 0.2 electron followed the gradient poorly.", "At Li, Vzz is under 0.005 in size, and is counted as zero."]}, "run_times": {"this_property": ["r²SCAN single point with electric field gradients (36 atoms, 4×4×4 k-mesh): 18 s on 4 vCPUs (AMD EPYC).", "r²SCAN single point (36 atoms, 4×4×4 k-mesh): 40 s on 4 vCPUs (AMD EPYC).", "Together these used 3.9 vCPU-minutes."]}}